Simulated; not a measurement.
{"formula": "BaTi2F10", "space_group": "C2/c", "property": "point defect", "of": {"defect": "interstitial H"}, "method": {"name": "r²SCAN supercell at one k-point, searched from several starting structures in PBEsol, relaxed in VASP, given its energies by single points in our DFT code, corrected for its size, and set against HSE06's band edges", "program": "VASP 6.6.1 for the supercells' structures, with our DFT code for their energies, our DFT code for the band edges and the permittivity, and pydefect 0.10.1 for the correction", "known_error": "This sort of defect wasn't checked systematically, but donors' levels deeper than 0.1 eV were 0.4 eV from measured ones on average, and anion vacancies' 0.6 eV; formation energies were 0.5 eV off for Schottky and Frenkel pairs, nearly all in halides, and a like calculation of neutral oxygen vacancies was 0.8 eV off. All those tests but the oxygen vacancies' had VASP's energies for the supercells, and not our DFT code's. The cells weren't relaxed again in our DFT code, which would usually change the energies only slightly. A capture's relaxation and emission peak are more sensitive to that."}, "notes": ["Charges from +1 to −1 were calculated, in a supercell of 78 atoms whose images lie 10.9 Å apart. There, at one mean-value k-point, away from Γ, VASP relaxed eleven defect structures with PBEsol, and then, with r²SCAN, the best at each charge that the defect held. A relaxation stops, often at its first step in the second functional, once it is predicted to gain under 4 meV more in the first or 8 meV in the second, and that gain is counted. One that runs out of steps may have up to 50 meV left. The size correction (after Kumagai and Oba) uses a static permittivity of 9.0 to 12.4 by axis.", "Only its likeliest places were calculated, so a lower one may have been missed. Only the nearest neighbours are listed, so longer bonds may be left out. HSE06 often makes so wide a gap too narrow, by a few tenths of an eV or, in the widest, by over 2 eV, so levels may lie further from one edge or both than is given, and one just inside the true gap may be missed. The edges' error also passes into the formation energies of charged states, and of those with a shallow or localised carrier.", "The remaining notes are on the crystal's structure and ground state.", "The gap of a halide in r²SCAN is typically 25 to 35% too narrow, by our tests."], "values": {"host_band_gap_eV": 6.2, "stable_charges": [1, 0], "transition_levels": [{"charges": "+1/0", "above_valence_band_eV": 5.27, "below_conduction_band_eV": 0.93}], "formation_energy_with_fermi_level_at_valence_band_top_eV": {"+1": -3.79, "0": 1.48, "-1": 8.22}, "formation_energy_with_fermi_level_in_mid_gap_eV": -0.69, "growth_for_these_energies": {"favours_the_defect": "most", "chemical_potentials_from_elements_at_0_K_eV": {"H": -0.71}, "in_equilibrium_with": ["H₂ gas at 1000 K and 1 bar"]}, "unpaired_electrons": {"+1": 0, "0": 1}, "capture_of_a_carrier": {"charge_before": 0, "captures": "hole", "zero_phonon_line_eV": 5.27, "relaxation_energy_eV": 0.75, "mean_phonon_energy_meV": 73, "huang_rhys_factor": null, "classical_barrier_to_nonradiative_capture_eV": null, "emission_peak_if_radiative_eV": 4.52, "emission_width_at_300_K_eV": 0.58}}, "structure": {"cell": {"a": 6.016, "b": 14.763, "c": 8.387, "beta": 107.08}, "sites": [["Ba", "4e", 0, 0.0763, 0.25], ["Ti", "8f", 0.1936, 0.343, 0.1061], ["F", "4e", 0, 0.294, 0.25], ["F", "4e", 0, 0.8026, 0.25], ["F", "8f", 0.0814, 0.3607, 0.552], ["F", "8f", 0.1621, 0.208, 0.0757], ["F", "8f", 0.1835, 0.059, 0.9854], ["F", "8f", 0.2258, 0.4294, 0.2674]], "relaxed_in": "r²SCAN", "starting_structure": "a guess, made by putting other elements into another crystal's structure, and relaxing or resizing it with learned potentials"}, "ground_state": {"method": "r²SCAN", "program": "our DFT code", "energy_above_hull_meV_per_atom": 32, "magnetic_order": "none"}, "notes_on_the_results": {"notes": ["Aligned by the mean electrostatic potential, HSE06's valence-band top lies 1.04 eV below r²SCAN's, and its conduction-band bottom 0.63 eV above r²SCAN's, whose gap is 4.53 eV with the supercell's settings. Unless it is said below, a deep level stays put while those edges move, so its depth changes by that edge's shift.", "The formation energies and levels are from single points in our DFT code with r²SCAN, at the same k-point, on the structures that VASP relaxed: the perfect cell's and the defect's at charges of +1, 0 and −1. The elements' energies are our DFT code's too, as the chemical potentials are. The structures, the spins, the orbitals that decide which states count and the relaxation that follows a capture are VASP's. So are r²SCAN's own gap and band edges above, and the energy by which the perfect crystal traps a carrier, which therefore compares only roughly with the energies here.", "At a charge of +1, it has 1 F at 1.03 Å. At a charge of 0, with one unpaired electron and 73% of the atoms' spin on two Ti, it has 1 F at 1.04 Å.", "At a charge of −1 it or the atoms near it can rearrange, but the best such structure that was found misses being stable by 0.54 eV where it comes nearest: it has 1 Ti at 1.64 Å.", "At a charge of 0 the defect can capture a hole from the valence-band top, which frees 5.27 eV. The atoms then move, by 1.5 amu^½ Å in mass-weighted distance, and give 0.75 eV to phonons, so the emission peaks at 4.52 eV. Of that relaxation, 0.47 eV is the correction for the cell's size, mostly for the ions' polarisation beyond it. The motion and its forces are only those within the cell. By the forces that set off that motion, the phonons' mean energy is 73 meV. That makes the band 0.55 eV wide at half its height in the cold, and 0.58 eV at 300 K. The classical barrier to capture and the Huang–Rhys factor are too sensitive to the small forces that were left on the initial structure to be given. Any error in HSE06's gap passes into these energies. Stiff modes rule the phonons' mean energy, so a Huang–Rhys factor made from it would be a lower bound. The hole is taken from its band's edge, though by this method it first traps itself in this crystal, by 1.91 eV, which would lower the zero-phonon line by as much. In our tests in GaN, this method's emission peaks were 0.15 to 0.9 eV too low.", "H₂ is taken as no richer than at 1000 K and 1 bar, and all else is at 0 K. Steam and hydrogen's other gaseous compounds are counted only as solids at 0 K, so in a crystal that hydrogen reduces easily the true formation energy is higher. With the Fermi level less than 3.79 eV above the valence-band top its energy is below zero, so it would form until it had pushed the Fermi level back."]}, "run_times": {"this_property": ["Our DFT code, r²SCAN single point (26 atoms, 40 k-points): 16 s on 4 vCPUs (Intel Xeon).", "Our DFT code, HSE06 single point with band energies (26 atoms, 20 k-points, bands at 2 k-points): 2.2 min on 16 vCPUs (Intel Xeon).", "Our DFT code, r²SCAN single point with band energies (26 atoms, 60 k-points, bands at 4 k-points): 6 s on 16 vCPUs (AMD EPYC).", "Our DFT code, r²SCAN DFPT Γ-point phonons, permittivity and Born charges with their ground state (26 atoms, 40 k-points, further k-points of its own for the field's response): 66 s on 16 vCPUs (AMD EPYC).", "pydefect, finite-size charge corrections, 13 runs: 2 to 5 s each on 4 vCPUs (Intel Xeon), summing to 37 s.", "Our DFT code, r²SCAN single point, 4 runs (1 k-point): from 16 s (78 atoms) to 85 s (79 atoms, spin-polarised) on 4 vCPUs (Intel Xeon), summing to 2.6 min.", "Its runs, timed or not, include those on the perfect crystal, and any on an element, but not those behind its hull of competing phases."]}}